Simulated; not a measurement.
{"formula": "PaReAl2", "space_group": "P2_1/m", "property": "electric field gradients and quadrupole couplings", "method": {"name": "r²SCAN", "program": "dft", "known_error": "In our tests on 74 crystals, 83 quadrupole couplings of various elements lay typically 10% from the measured ones, and within 25% four times in five, though small ones can be far off."}, "notes": ["The gradients are for atoms at rest. Vzz is the tensor's principal value of largest size. A coupling is the size of eQVzz/h, for the isotope's tabulated quadrupole moment Q (Stone, IAEA, INDC(NDS)-0833, 2021). The gradients are calculated with harder PAW data than usual, which can change the gradients at elements other than Re by about a tenth.", "Spin–orbit coupling is left out, which can move the gradients at and beside Pa and Re. In our tests it moved some heavy elements' by next to nothing, and Bi's in Bi₂Se₃ by over half.", "The remaining notes are on the crystal's structure and ground state.", "Few compounds of Pa have been made, so a missing competing phase is likelier than usual.", "DFT can miss strong correlation in the 5f bands of protactinium, so the real states at the Fermi level may be quite different."], "caution": "Some of these results are doubtful; see the notes after them.", "values": {"sites": {"Pa": {"Vzz_1e21_V_per_m2": null}, "Re": {"Vzz_1e21_V_per_m2": 55.0, "asymmetry": 0.17, "Vzz_axis": "along c", "isotope": "187Re", "quadrupole_coupling_size_MHz": 2581, "highest_NQR_line_MHz": 770}, "Al": {"Vzz_1e21_V_per_m2": -1.37, "asymmetry": 0.71, "isotope": "27Al", "quadrupole_coupling_size_MHz": 4.86, "highest_NQR_line_MHz": 1.35}}}, "structure": {"cell": {"a": 4.453, "b": 6.977, "c": 5.067, "beta": 107.89}, "sites": [["Pa", "2e", 0.0333, 0.25, 0.1514], ["Re", "2e", 0.863, 0.25, 0.61], ["Al", "4f", 0.401, 0.0561, 0.7195]], "relaxed_in": "r²SCAN", "starting_structure": "a calculated one from the Open Quantum Materials Database"}, "ground_state": {"method": "r²SCAN", "program": "dft", "energy_above_hull_meV_per_atom": 6, "magnetic_order": "none"}, "notes_on_the_results": {"notes": ["In 10²¹ V/m², Vzz comes out as +42.9 (asymmetry 0.44) at Pa. That isn't given as a value, since the f shell may be partly filled, and this calculation can't be relied on for which of its orbitals are filled.", "By Löwdin's projections, Re's d orbitals hold 6.18 electrons, and dxy + dx²−y² − (dxz + dyz)/2 − dz² is +0.05, with z along the axis of Vzz. These counts move charge from anions to cations, so they compare only between sites with like neighbours, and to about 0.03 electron. A positive imbalance makes Vzz more positive, but uneven p orbitals, which aren't counted, often outweigh it.", "At Al, a coarser mesh of k-points may change the gradient by up to a quarter, or by 0.04 × 10²¹ V/m² where it is small."]}, "run_times": {"this_property": ["r²SCAN single point with electric field gradients, 2 runs (8 atoms, 800 eV cutoff): 1.9 min (1,344 k-points) and 4.3 min (2,700 k-points) on 16 vCPUs (Intel Xeon).", "r²SCAN single point (8 atoms, 600 k-points): 17 s on 16 vCPUs (Intel Xeon).", "Together these used 1.7 vCPU-hours."]}}